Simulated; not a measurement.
{"formula": "Ca3Ni2Pd6Pt", "space_group": "R-3m", "property": "altermagnetism and spin splitting", "method": {"name": "r²SCAN", "program": "dft", "known_error": "Its classing of a given order agreed with a second analysis for all 137 antiferromagnets in our tests, so it is as sure as the calculated order and structure."}, "notes": ["The values leave out spin–orbit coupling.", "The remaining notes are on the crystal's structure and ground state.", "r²SCAN can give a metal moments that are too large, or that the real one lacks, and can choose the wrong order."], "values": {"is_altermagnet": false, "largest_spin_moment_within_a_sphere_μB": 0.75}, "structure": {"cell": {"a": 5.354, "c": 25.467}, "sites": [["Ca", "3a", 0, 0, 0], ["Ca", "6c", 0, 0, 0.1401], ["Ni", "6c", 0, 0, 0.3328], ["Pd", "18h", 0.166, 0.834, 0.2544], ["Pt", "3b", 0, 0, 0.5]], "relaxed_in": "r²SCAN", "starting_structure": "a calculated one from the Open Quantum Materials Database"}, "ground_state": {"method": "r²SCAN", "program": "dft", "energy_above_hull_meV_per_atom": 68, "magnetic_order": "antiferromagnetic"}, "notes_on_the_results": {"notes": ["In the calculated order, spins are parallel out to 8.18 Å, and opposed in all of the Ni–Ni pairs at 8.51 Å and in all at 9.01 Å. The real crystal's pattern can be another.", "It isn't an altermagnet, since a translation takes one spin's atoms to the other's, which makes the two spins' bands the same at every k-point. None of the orders that were searched is one."]}}